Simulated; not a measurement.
{"formula": "CrPu(BO3)2", "space_group": "R-3", "property": "effective masses", "method": {"name": "r²SCAN+U without spin–orbit coupling or phonons, as the bare bands' conductivity masses, averaged over each edge's carriers at 300 K", "program": "The DFT code and BoltzTraP2 26.3.1"}, "notes": ["A carrier's mass is the harmonic mean over directions.", "The distance to the next band is the least at one k-point, among the states within 0.1 eV of the edge.", "A density-of-states mass is that of one band with both spins which would hold as many carriers.", "The moments are held in their order, which a real crystal may have lost at 300 K. Another order, even of nearly the same energy, can halve or double a heavy mass.", "Values are capped at 50 mₑ. A heavier mass is only rough, and the interpolation's noise can make it far too light.", "These masses can depend strongly on the U, and with the same U two codes differed by a quarter in one of our tests. Real carriers in such a crystal may hop as small polarons, which are left out.", "In reality an actinide's 5f bands are much changed by spin–orbit coupling and by correlation, which are left out, so the figures for any edge that is made of them are only a rough guide.", "Coordinates of k are in the reciprocal axes of the conventional cell.", "The remaining notes are on the crystal's structure and ground state.", "A partly filled 5f shell has several states in r²SCAN, and a calculation can end in one that is up to 0.1 eV per atom above the lowest, with another gap and another ranking of the magnetic orders.", "r²SCAN puts the filled 5f levels of plutonium too high and the empty ones too low, so the real gap may be much wider than r²SCAN's, as it was by 1.5 to 2 eV in our tests of three dioxides.", "With spin–orbit coupling a gap in r²SCAN+U is usually too narrow, so it needn't be nearer the real one than the gap without.", "r²SCAN+U can choose the wrong magnetic order, or give one to a crystal that really has none."], "caution": "Some of these results are doubtful; see the notes after them.", "values": {"electron_mass_mₑ": 15, "electron_masses_by_direction_mₑ": {"in the ab plane": 16, "along c": 13}, "electron_density_of_states_mass_mₑ": 20, "effective_density_of_conduction_states_at_300_K_per_cm3": 2.2e+21, "conduction_bottom_at": "near k = (0.24, 0.09, 1.24)", "distance_to_the_next_conduction_band_of_its_spin_eV": 0.0, "distance_to_the_conduction_bottom_of_the_other_spin_eV": 1.12, "hole_mass_mₑ": "over 50", "hole_masses_by_direction_mₑ": {"in the ab plane": "over 50", "along c": "over 50"}, "hole_density_of_states_mass_mₑ": 41, "effective_density_of_valence_states_at_300_K_per_cm3": 6.5e+21, "valence_top_at": "zone-boundary point k = (0.5, 0, 0.5)", "distance_to_the_next_valence_band_of_its_spin_eV": 0.27, "distance_to_the_valence_top_of_the_other_spin_eV": "over 3"}, "structure": {"cell": {"a": 4.799, "c": 16.199}, "sites": [["Cr", "3a", 0, 0, 0], ["Pu", "3b", 0, 0, 0.5], ["B", "6c", 0, 0, 0.2639], ["O", "18f", 0.0301, 0.4008, 0.4064]], "relaxed_in": "r²SCAN+U (U = 1 eV on Cr)", "starting_structure": "a calculated one from the Alexandria database"}, "ground_state": {"method": "r²SCAN+U", "program": "dft", "energy_above_hull_meV_per_atom": 10, "magnetic_order": "ferromagnetic"}, "notes_on_the_results": {"notes": ["Spin–orbit coupling, which is left out, takes much of r²SCAN+U's gap, so the real masses may be far from these, and even several times lighter.", "The valence band comes within 0.02 eV of its top at a point near k = (0.24, 0.09, 1.24) too.", "Holes, whose edge lies at the zone-boundary point k = (0.5, 0, 0.5): 730 mₑ in the ab plane and 480 along c, with a harmonic mean of 620. Their band comes within 0.02 eV of that edge at a point near k = (0.24, 0.09, 1.24), where the gap counts as direct. Their density-of-states mass, that of one band with both spins which would hold as many carriers as all their valleys do, is 40.8 mₑ. At the edge's own wavevector, the next band of its spin lies 0.33 eV lower. Among the states within 0.1 eV of the edge, that vertical distance falls to about 0.27 eV. The other spin's edge lies about 3.36 eV lower.", "HSE06 puts the conduction bottom at zone-boundary point k = (0, 0.5, 1), so the electrons' masses may differ from these.", "The gap of these bands, 0.93 eV, is well under HSE06's, 3.15, so their edges may be other states than the real ones, or have other shapes.", "The remaining notes are on the crystal's structure and ground state.", "The ground state's moments on plutonium are the spins alone, without the orbital moments that spin–orbit coupling brings. The real moments on plutonium, and their order, may be quite different, or they may vanish."], "on_the_method": {"known_error": "We have no test on magnets or on bands as narrow as its electrons' and holes', whose masses depend strongly on the functional and the U, and whose real carriers often hop as small polarons."}}, "run_times": {"this_property": ["r²SCAN+U single point with band energies, 6 runs (10 atoms, 8×8×8 k-mesh, spin-polarised): from 26 s (bands at 1 k-point) to 37 s (bands at 320 k-points) on 16 vCPUs (Intel Xeon), summing to 2.9 min.", "BoltzTraP2, band interpolation and Boltzmann transport (10 atoms, 5 bands, 387 irreducible k-points): 10 s on 4 vCPUs (AMD EPYC).", "Together these used 47 vCPU-minutes."]}}